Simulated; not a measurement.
{"formula": "Na2BeSiO4", "space_group": "P2_1/c", "property": "point defect", "of": {"defect": "Al on Be's site"}, "method": {"name": "HSE06 supercell at one k-point, with the atoms held where r²SCAN left them after a search in PBEsol, and corrected for its size", "program": "VASP 6.6.1, with our DFT code for the band gap and the permittivities, and pydefect 0.10.1 for the correction"}, "notes": ["Charges from +1 to −1 were calculated, in a supercell of 128 atoms whose images lie 12.1 Å apart. There, at one mean-value k-point, away from Γ, VASP relaxed eleven defect structures with PBEsol, and then, with r²SCAN, the best at each charge that the defect held. A relaxation stops, often at its first step in the second functional, once it is predicted to gain under 4 meV more in the first or 8 meV in the second, and that gain is counted. One that runs out of steps may have up to 50 meV left. The size correction (after Kumagai and Oba) uses a static permittivity of 4.8 to 7.7 by axis.", "Only the nearest neighbours are listed, so longer bonds may be left out.", "The remaining notes are on the crystal's structure and ground state.", "The gap in r²SCAN is typically 20 to 30% too narrow, by our tests."], "caution": "Some of these results are doubtful; see the notes after them.", "structure": {"cell": {"a": 7.023, "b": 4.938, "c": 9.896, "beta": 90.03}, "sites": [["Na", "4e", 0.0015, 0.2097, 0.1102], ["Na", "4e", 0.2642, 0.6837, 0.1397], ["Be", "4e", 0.499, 0.6582, 0.412], ["Si", "4e", 0.278, 0.156, 0.3419], ["O", "4e", 0.0605, 0.2354, 0.3756], ["O", "4e", 0.3143, 0.6635, 0.8787], ["O", "4e", 0.3174, 0.207, 0.1807], ["O", "4e", 0.4385, 0.168, 0.9254]], "relaxed_in": "r²SCAN", "starting_structure": "a calculated one from the Materials Project"}, "values": {"host_band_gap_eV": 6.53, "stable_charges": [1, 0], "further_charges_may_be_stable": true, "transition_levels": [{"charges": "+1/0", "above_valence_band_eV": null, "below_conduction_band_eV": null}]}, "ground_state": {"method": "r²SCAN", "program": "our DFT code", "energy_above_hull_meV_per_atom": 0, "magnetic_order": "none"}, "notes_on_the_results": {"notes": ["VASP then ran HSE06 on two of the defect's structures and on the perfect cell, with the atoms held. Those are the states that were stable in r²SCAN or might become so, and the hybrid hasn't tested any other charge. The valence-band top is the perfect cell's highest level, moved by r²SCAN's step from its k-point to the true top, and the gap of 6.5 eV is HSE06's by our DFT code.", "As the Fermi level rises through the gap, the defect's charge goes from +1 to 0. (+1/0) isn't settled: at a charge of 0, the study in r²SCAN, with self-interaction taken out, traps its electron, and the hybrid binds it less than that study does, and by under 0.6 eV if at all, on a structure from that study. It isn't known whether the defect can turn negative.", "Counting from the valence-band top, the study from r²SCAN's energies, in the same gap, has (+1/0) at 5.34 eV. That study's energy at a charge of 0 isn't plain r²SCAN's, whose self-interaction tends to spread a carrier. The trapped electron's energy is taken from its orbital, as calculated in the same structure without that carrier. Not all of that study's levels are settled.", "At a charge of +1, it has 4 O at 1.71 to 1.76 Å, where Be had 4 O at 1.60 to 1.67 Å.", "With self-interaction taken out, the study in r²SCAN traps an electron 1.19 eV from the conduction-band bottom, at a charge of 0. Methods can differ by half an eV or more on such a carrier, even on one structure.", "These further numbers aren't settled. A state at a charge of 0 isn't counted, since a carrier is bound less than in r²SCAN with its self-interaction taken out. If it is counted, then by HSE06's own states, at +1 and 0, (+1/0) lies 0.40 eV below the conduction-band bottom.", "No starting structure put a second electron into the first one's distortion, so a state with two may lie lower than any here, which would deepen its level or add one.", "HSE06 often makes so wide a gap too narrow, by a few tenths of an eV or, in the widest, by over 2 eV, so levels may lie further from one edge or both than is given, and one just inside the true gap may be missed."], "on_the_method": {"known_error": "Twenty donors' levels were 0.13 eV from measured ones on average, but the eight deeper than 0.1 eV were 0.3 off and the worst 1.2."}}, "run_times": {"this_property": ["Our DFT code, r²SCAN single point (32 atoms, 32 k-points): 15 s on 4 vCPUs (Intel Xeon 6975P-C).", "Our DFT code, HSE06 single point with band energies (32 atoms, 18 k-points, bands at 1 k-point): 2.2 min on 16 vCPUs (Intel Xeon).", "Our DFT code, r²SCAN single point with band energies (32 atoms, 72 k-points, bands at 4 k-points): 41 s on 4 vCPUs (Intel Xeon Platinum 8488C).", "Our DFT code, r²SCAN DFPT Γ-point phonons, permittivity and Born charges with their ground state (32 atoms, 32 k-points, further k-points of its own for the field's response): 40 s on 16 vCPUs (AMD EPYC).", "pydefect, finite-size charge corrections, 19 runs: 2 to 3 s each on 4 vCPUs, summing to 39 s.", "Its runs, timed or not, include those on the perfect crystal, and the semilocal search for the defect's structures."]}}